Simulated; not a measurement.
{"formula": "AgAu3Sn2", "space_group": "Cmcm", "property": "Mössbauer parameters", "of": {"nucleus": "119Sn"}, "method": {"name": "r²SCAN", "program": "dft", "known_error": "In our tests its isomer shifts missed 27 measured ones by 0.12 mm/s on average, and its splittings were typically a quarter off, and too large for tin(II)."}, "notes": ["The parameters are for atoms at rest. Velocities are for the γ ray of 23.87 keV. The splitting has the sign of eQVzz, for the excited level's tabulated quadrupole moment Q of −132 mb (Stone, IAEA, INDC(NDS)-0833, 2021).", "The isomer shift is against CaSnO₃ or SnO₂, from the density at the nucleus by a straight line that is fitted to the measured shifts of 27 sites. How well it ranks similar crystals hasn't been tested.", "Spin–orbit coupling is left out, which can move the gradients at and beside Au and Sn. In our tests it moved some heavy elements' by next to nothing, and Bi's in Bi₂Se₃ by over half.", "Where the asymmetry is near 1, the signs and Vzz's axis say little."], "values": {"sites": {"Sn": {"isomer_shift_mm_per_s": 2.22, "quadrupole_splitting_mm_per_s": 0.18, "Vzz_1e21_V_per_m2": -1.96, "asymmetry": 0.9, "Vzz_axis": "at 42° to its shortest bond (to Au)"}}}, "structure": {"cell": {"a": 13.037, "b": 7.216, "c": 5.617}, "sites": [["Ag", "4c", 0, 0.3552, 0.25], ["Au", "4a", 0, 0, 0], ["Au", "8e", 0.3286, 0, 0], ["Sn", "8g", 0.1618, 0.8342, 0.25]], "relaxed_in": "r²SCAN", "starting_structure": "a calculated one from the Alexandria database"}, "ground_state": {"method": "r²SCAN", "program": "dft", "energy_above_hull_meV_per_atom": 51, "magnetic_order": "none"}, "notes_on_the_results": {"notes": ["At Sn, a coarser mesh of k-points changes the quadrupole splitting by 0.04 mm/s.", "By Löwdin's projections, Sn's valence shell holds 1.68 s and 2.75 p electrons, of which the p orbital along the axis of Vzz holds 0.91 electrons, and the two across it 0.92 each on average. These counts move charge from anions to cations, so they compare only between sites with like neighbours, and to about 0.03 electron. In our tests an imbalance of under 0.2 electron followed the gradient poorly. In a few test crystals an s electron was worth about +3.6 mm/s of shift, and a p electron −0.4."]}, "run_times": {"this_property": ["r²SCAN single point with electric field gradients, 2 runs (12 atoms): 15 s (360 k-points) and 32 s (720 k-points) on 16 vCPUs (Intel Xeon).", "r²SCAN single point (12 atoms, 360 k-points): 28 s on 16 vCPUs (Intel Xeon).", "Together these used 20 vCPU-minutes."]}}